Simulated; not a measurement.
{"formula": "CaMo3(BO3)4", "space_group": "C2", "property": "Bader charges", "method": {"name": "r²SCAN+U (U = 2.7 eV on Mo), with Bader's analysis of the density", "program": "our DFT code", "known_error": "In our tests on over 100 crystals, our DFT code's and VASP's mean charges of an element differed by 0.01 e in the median, and by about 0.3 e at most, in perchlorates, where our DFT code's match a calculation with all the electrons."}, "notes": ["Sites are numbered by element in the order of the structure's list, and are given only where an element's atoms differ by 0.05 e or more.", "A Bader charge is not an oxidation state: in a salt it's usually smaller, and in an alloy it also counts how the atoms share the space.", "Our own script averages the atoms' charges, and gives any maximum of the density on a bond between two like atoms of a non-metal or metalloid to those atoms.", "The remaining notes are on the crystal's structure and ground state.", "The gap in r²SCAN+U may be too narrow, but a U on Mo or W can also open a gap in a crystal that is really a metal.", "r²SCAN+U can choose the wrong magnetic order, or give one to a crystal that really has none.", "With a U, an order of the d orbitals can distort a crystal far more than it really does."], "caution": "The crystal's structure or ground state is in some doubt; see the notes after the results.", "values": {"mean_charges_e": {"Ca": 1.67, "Mo": 2.19, "B": 2.42, "O": -1.5}, "charges_of_unlike_sites_e": {"Mo1": 2.46, "Mo2": 2.06, "O1": -1.5, "O2": -1.5, "O3": -1.47, "O4": -1.54, "O5": -1.54, "O6": -1.48, "O7": -1.45}, "mean_basin_volumes_Å3": {"Ca": 12.5, "Mo": 12.0, "B": 1.5, "O": 13.7}}, "structure": {"cell": {"a": 7.74, "b": 9.726, "c": 6.263, "beta": 111.65}, "sites": [["Ca", "2a", 0, 0, 0], ["Mo", "2a", 0, 0.4427, 0], ["Mo", "4c", 0.2261, 0.7698, 0.5499], ["B", "2b", 0, 0.0484, 0.5], ["B", "2b", 0, 0.4953, 0.5], ["B", "4c", 0.2204, 0.7223, 0.0563], ["O", "2b", 0, 0.6349, 0.5], ["O", "2b", 0, 0.906, 0.5], ["O", "4c", 0.0638, 0.4243, 0.3539], ["O", "4c", 0.0752, 0.1126, 0.3608], ["O", "4c", 0.1677, 0.7992, 0.1999], ["O", "4c", 0.1959, 0.5826, 0.0224], ["O", "4c", 0.1965, 0.2905, 0.08]], "relaxed_in": "r²SCAN+U (U = 2.7 eV on Mo)", "starting_structure": "a calculated one from the Alexandria database"}, "ground_state": {"method": "r²SCAN+U", "program": "our DFT code", "energy_above_hull_meV_per_atom": 58, "magnetic_order": "ferromagnetic"}, "notes_on_the_results": {"notes": ["The remaining notes are on the crystal's structure and ground state.", "The crystal's relaxation began in space group R32 with 20 atoms in the primitive cell, and didn't keep that symmetry.", "A U works against bonds between atoms of Mo or W, and favours moments in their place: in our tests with r²SCAN, it removed the pairs of MoO₂'s measured structure, and took the real La₂Mo₂O₇ from 9 to 67 meV per atom above the hull. Here such atoms have moments and lie near enough to bond, so those moments, the structure and any gap may be false, and the crystal may seem more stable than it is."]}, "run_times": {"this_property": ["Our DFT code, r²SCAN+U single point with Bader charges (40 atoms, 96 k-points, spin-polarised): 2.5 min on 16 vCPUs (AMD EPYC)."]}}